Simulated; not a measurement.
{"formula": "FrAsTeO6", "space_group": "P312", "property": "refractive index and optical absorption", "method": {"name": "r²SCAN by independent particles, moved to HSE06's gap, without excitons, local fields, phonons or spin–orbit coupling", "program": "dft", "known_error": "In our tests on 54 crystals with direct gaps over 1.2 eV, it missed the refractive index measured below the gap by 3% on average, while Abbe numbers were about a quarter too high, and absorption near the edge was often only half the measured."}, "notes": ["If p, d or f levels of Te form a band edge, spin–orbit coupling mixes them, which can brighten a weak or forbidden transition, though not one that parity forbids.", "The remaining notes are on the crystal's structure and ground state.", "Nearly all the compounds of Fr from which the hull is built are copies of like elements' compounds, so a missing competing phase is likelier than usual.", "The gap in r²SCAN is typically 20 to 30% too narrow, by our tests."], "caution": "Some of these results are doubtful; see the notes after them.", "structure": {"cell": {"a": 5.03, "c": 7.059}, "sites": [["Fr", "1a", 0, 0, 0], ["As", "1d", "1/3", "2/3", 0.5], ["Te", "1f", "2/3", "1/3", 0.5], ["O", "6l", 0.0131, 0.3903, 0.6512]], "relaxed_in": "r²SCAN", "starting_structure": "a guess, made by putting other elements into another crystal's structure, with its cell estimated from like compounds, by learned potentials and a fit to DFT's volumes"}, "values": {"refractive_index_at_long_wavelengths": 1.75, "electronic_permittivity": 3.06, "refractive_index_at_589_nm": 1.77, "refractive_index_at_589_nm_by_polarisation": {"across c": 1.79, "along c": 1.73}, "birefringence_at_long_wavelengths": 0.054, "birefringence_at_589_nm": 0.058, "abbe_number": 45, "onset_of_direct_absorption_at_1_per_μm_eV": 5.27, "onset_above_band_gap_eV": 0.65, "onset_of_direct_absorption_at_10_per_μm_eV": 5.57, "direct_absorption_at_589_nm_per_μm": 0, "efficiency_of_an_ideal_solar_cell_0.5_μm_thick_by_direct_absorption_percent": 0.0}, "ground_state": {"method": "r²SCAN", "program": "dft", "energy_above_hull_meV_per_atom": 0, "magnetic_order": "none"}, "notes_on_the_results": {"notes": ["Every transition is moved up by 1.11 eV, which makes the least direct gap 4.99 eV, as in HSE06. The band gap in HSE06 is 4.61 eV, and without phonons nothing is absorbed between the two.", "The transition across r²SCAN's least direct gap, at Γ, is forbidden or nearly so: its Kane energy 2|p|²/m is under 0.01 eV. The first transition at that point whose mean Kane energy is 1 eV or more lies 0.30 eV higher.", "The polarisations' onsets lie close together: their spread, from where one reaches 1 per μm to where all do, is 0.05 eV.", "Up to 12 eV, the mean ε₂, smoothed by 0.1 eV, has peaks of 1.9 at 6.4 eV, 3.3 at 9.6 eV and 4.9 at 11.0 eV.", "Spin–orbit coupling, which is left out, narrows the least direct gap by 0.15 eV, and may move the onsets by as much.", "The onsets share the error of HSE06's gap. In our tests on crystals other than halides to which it gave 4 to 6 eV, HSE06 missed 14 measured band gaps by 0.4 eV on average, nearly always too narrow, and 28 edges of absorption by as much, either way."]}, "run_times": {"this_property": ["HSE06 single point with band energies (9 atoms, 48 k-points, bands at 3 k-points): 15 s on 16 vCPUs (AMD EPYC).", "r²SCAN single point with independent-particle optics, 2 runs (9 atoms, 144 k-points): 11 s (1 k-point for the optics, 18 empty bands) and 3.8 min (32 empty bands, k·p interpolation between the k-points) on 4 vCPUs (AMD EPYC).", "Together these used 20 vCPU-minutes."]}}